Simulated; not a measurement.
{"formula": "Na2Ca2(CO3)3", "space_group": "Amm2", "property": "lattice thermal conductivity", "of": {"temperature_K": 600}, "method": {"name": "the phonons' Boltzmann equation with three-phonon, four-phonon and isotope scattering, and wave-like tunnelling between branches, on forces from r²SCAN", "program": "The DFT code, phono3py 4.13 and FourPhonon 1.3, with our own scripts for the force constants", "known_error": "In our tests near 300 K, some in PBEsol, crystals that were too anharmonic for this method or had imaginary modes came out at 0.3 to 4 times the measured value."}, "notes": ["An element's sites are numbered in the order in which the structure lists them.", "Wavevectors q are in the reciprocal axes of the conventional cell.", "The remaining notes are on the crystal's structure and ground state.", "The gap in r²SCAN is typically 20 to 30% too narrow, by our tests."], "caution": "Some of these results are doubtful; see the notes after them.", "values": {"conductivity_W_per_m_K": null}, "structure": {"cell": {"a": 4.945, "b": 11.005, "c": 7.072}, "sites": [["Na", "2a", 0, 0, 0], ["Na", "2b", 0.5, 0, 0.3114], ["Ca", "4d", 0, 0.2162, 0.3846], ["C", "2a", 0, 0, 0.6123], ["C", "4e", 0.5, 0.2051, 0.0576], ["O", "2a", 0, 0, 0.4273], ["O", "4d", 0, 0.1018, 0.6992], ["O", "4e", 0.5, 0.1957, 0.4636], ["O", "8f", 0.2735, 0.1547, 0.1023]], "relaxed_in": "r²SCAN", "starting_structure": "a measured one from the Crystallography Open Database"}, "ground_state": {"method": "r²SCAN", "program": "dft", "energy_above_hull_meV_per_atom": 0, "magnetic_order": "none"}, "notes_on_the_results": {"notes": ["The conductivity isn't settled, since the calculation gives its phonons a mean width of 11.6% of their frequencies, which is too wide for the method, whose limit is 8%. That width may be the method's error, since the crystal has stiff bonds, with phonons up to 1592 cm⁻¹, and where such bonds swing, as in a molecular ion, this method can overstate four-phonon scattering. Without four-phonon scattering, whose calculated rates are unsure once they are so high, the mean width would be 4.0%. The fitted force constants give no imaginary phonon.", "The solution itself came to 1.12 W/(m K), as a mean over directions. That and the figures below may be far off, and count as no values. In our tests, crystals that were too anharmonic mostly came out at 0.4 to 0.9 times their measured conductivities, but CuI at 4 times. The force constants were fitted to the forces in 86 randomly displaced supercells, with Born charges found by perturbation theory with r²SCAN.", "By direction, the solution came to 1.21 W/(m K) along a, 1.17 along b and 0.97 along c.", "The heat capacity is 2.89 MJ/(m³ K). In displacements as large as classical thermal motion's, the cubic forces are 19% of the harmonic ones. The strongest bonds set that figure, which says little of a loosely held atom. Over all the modes, most of which carry little heat, the phonons' widths are on average 11.6% of their frequencies, and would be 4.0% without four-phonon scattering. Four-phonon collisions make 37% of the scattering of those that carry the heat.", "Half of the heat is carried by phonons below 72 cm⁻¹, and nine tenths below 263, in a spectrum that reaches 1592 and whose widest gap runs from 375 to 686. Half is carried by free paths of over 3.8 nm, in modes that hold 0.64% of the heat capacity. Half is carried by phonons that are faster than 3.3 km/s, and half by those that live longer than 0.93 ps. These medians follow whichever modes still carry the heat, so more scattering can raise them.", "By frequency, in steps of 50 cm⁻¹ from zero, the shares of the heat are 27, 44, 9, 4, 5, 4 and 2%, with 5% above 350. By branch, counted from the lowest at each wavevector, the first 6 carry 23, 26, 24, 2, 2 and 1%, and the other 42 together 21%.", "These are the 8 modes with the largest shares of the heat on this mesh of 378 wavevectors, each with its number of equivalent wavevectors, its frequency, speed and lifetime, and their joint share: branch 3 at q = (0, 0, 1/7), ×2, 40 cm⁻¹, 5.8 km/s, 3.2 ps, 3.4%; branch 3 at q = (0, 1/3, 0), ×2, 72 cm⁻¹, 6.7 km/s, 1.4 ps, 3.4%; branch 3 at q = (1/9, 0, 1/7), ×4, 66 cm⁻¹, 6.2 km/s, 1.3 ps, 3.3%; branch 1 at q = (1/9, 0, 0), ×2, 25 cm⁻¹, 3.4 km/s, 7.2 ps, 3.2%; branch 3 at q = (1/9, 0, 0), ×2, 55 cm⁻¹, 6.6 km/s, 1.8 ps, 2.9%; branch 2 at q = (1/9, 1/3, 1/7), ×8, 59 cm⁻¹, 3.8 km/s, 1.3 ps, 2.6%; branch 2 at q = (1/9, 0, 1/7), ×4, 35 cm⁻¹, 3.5 km/s, 3.2 ps, 2.5%; branch 2 at q = (1/9, 0, 0), ×2, 26 cm⁻¹, 3.4 km/s, 5.5 ps, 2.4%. The modes nearest Γ also stand for the longer waves that the mesh misses, so their shares, and those of the lowest frequencies, depend on the mesh. The four-phonon rates are sampled at random, so the lifetime and share of a mode that is scattered mostly that way can be far off.", "It would be 47% higher without four-phonon scattering, the same with one isotope of each element, and the same by relaxation times. Tunnelling between modes gives 56% of it, or 0.62 W/(m K), which is left out of the shares of the heat above. Our own correction for the longest sound waves, which phono3py's mesh samples poorly, gives 7% of the conductivity. In grains of 100 nm, whose walls scatter every phonon, it is 1.08 W/(m K), or 96% as much. That includes 0.62 W/(m K) of tunnelling, which was calculated again with the walls' scattering added to the modes' widths. Of the heat in those grains, tunnelling aside, half is carried below 72 cm⁻¹ and nine tenths below 270, and the lowest three branches carry 72%. With tunnelling, the conductivity within such a grain is 1.17 W/(m K) along a, 1.15 along b and 0.94 along c. Tunnelling isn't calculated again for the mean values without four-phonon scattering and with one isotope of each element, but is held at 0.62 W/(m K).", "By the fitted force constants, the lowest optical mode at Γ is 111 cm⁻¹, moving the atoms mostly along a, with 77% of its kinetic energy on O (29% on O4 and 29% on O2) and 17% on Ca; and the lowest mode of the waves that double the cell, at q = (1/2, 1/2, 1/2), is 64 cm⁻¹, with 73% of its kinetic energy on O (26% on O2 and 25% on O3) and 14% on C. A mode can be low because its atoms are heavy, so these shares needn't show which atom is held most loosely.", "At 600 K its phonons are strongly damped. Heat then also shifts their frequencies, which is left out, and can change the value by a third or more. The widths and the four-phonon share may be too high, and the conductivity too low, since the crystal has stiff bonds, with phonons up to 1592 cm⁻¹, and where such bonds swing, as in a molecular ion, this method can overstate four-phonon scattering.", "A separate calculation of its harmonic spectrum, by frozen waves, found no imaginary mode at its own wavevectors."]}, "run_times": {"this_property": ["Drawing of randomly displaced supercells: 2 s on 4 vCPUs (AMD EPYC).", "r²SCAN single point, 40 runs: from 8 s (80 atoms, 4 k-points) to 14 s (80 atoms, 9 k-points) on 16 vCPUs (AMD EPYC), summing to 6.5 min.", "r²SCAN single point, 50 runs: from 11 s (48 atoms, 4 k-points) to 24 s (80 atoms, 3 k-points) on 4 vCPUs, summing to 13 min.", "r²SCAN DFPT permittivity and Born charges with their ground state (16 atoms, 48 k-points, further k-points of its own for the field's response): 10 s on 16 vCPUs (AMD EPYC).", "phono3py and FourPhonon, phonon Boltzmann transport with three-phonon scattering and randomly sampled four-phonon processes, after a fit of force constants to given forces (16 atoms, 378 three-phonon q-points): 3.0 min on 16 vCPUs (Intel Xeon).", "Together these used 3.5 vCPU-hours."]}}